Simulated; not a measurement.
{"formula": "Y4PdC2", "space_group": "Cmcm", "property": "relaxed structure and formation energy", "method": {"name": "r²SCAN", "program": "dft", "known_error": "On alloys and other crystals with few anions or none in our tests, it missed measured formation enthalpies by 0.05 eV per atom and volumes by 1.5% on average. Its competing phases and elements may have used any of our builds. Put on one zero, their energies agreed within 0.13 meV per atom in nine of ten, but about one magnetic run in fifty ended in another state."}, "notes": ["A learned potential took the relaxation's first steps, and DFT finished it. No distortion of lower symmetry was looked for, except any that an order of spins or orbitals brings, so the crystal may be unstable against one.", "The hull is built from a list of measured and predicted phases of these elements, in the same method. Most of those were relaxed by a learned potential and then loosely by DFT, which in a few left the potential's cell as it was.", "In our tests the cohesive energies of 22 transition metals missed by 0.4 eV per atom on average, and a compound carries its elements' errors in proportion.", "The states at the Fermi level are averaged over about 0.1 eV.", "A label such as Y1 counts that element's sites, in the structure's order.", "Our list of phases has no other structure of this formula, so none was compared."], "caution": "Some of these results are doubtful; see the notes after them.", "structure": {"cell": {"a": 3.686, "b": 12.134, "c": 12.781}, "sites": [["Y", "4a", 0, 0, 0], ["Y", "4c", 0, 0.4348, 0.25], ["Y", "8f", 0, 0.2658, 0.6063], ["Pd", "4c", 0, 0.1126, 0.25], ["C", "8f", 0, 0.3644, 0.0627]], "relaxed_in": "r²SCAN", "before_relaxation": {"source": "a calculated one from the Alexandria database", "space_group": "Cmcm", "cell": {"a": 3.681, "b": 12.207, "c": 12.801}, "sites": [["Y", "4a", 0, 0, 0], ["Y", "4c", 0, 0.4321, 0.25], ["Y", "8f", 0, 0.2664, 0.6064], ["Pd", "4c", 0, 0.1128, 0.25], ["C", "8f", 0, 0.3647, 0.0617]]}}, "values": {"formation_energy_eV_per_atom": -0.494, "energy_above_hull_meV_per_atom": 79, "cohesive_energy_eV_per_atom": 5.61, "band_gap_eV": 0.0, "states_at_fermi_level_per_eV_per_atom": 0.64, "unenhanced_sommerfeld_coefficient_mJ_per_K2_per_mol_of_atoms": 1.52, "density_g_per_cm3": 5.65, "volume_Å3_per_atom": 20.42, "magnetic_order": "ferromagnetic", "kind_of_order_is_decided_in_this_method": false, "net_moment_μB_per_formula_unit": 1.71, "dimensions_of_bonding": 3, "is_polar": false, "nearest_neighbours_Å": {"Y–C": 2.47, "Y–Pd": 2.84}, "neighbours": {"Y1": "4 C at 2.60 Å, 2 Pd at 3.48 Å and 12 Y at 3.50 to 3.77 Å", "Y2": "2 C at 2.54 Å (141° apart), 2 Pd at 2.84 Å and 10 Y (4 at 3.56, 2 at 3.69 and 4 at 3.77 Å)", "Y3": "3 C (1 at 2.47 and 2 at 2.49 Å), 2 Pd at 2.99 Å and 10 Y at 3.31 to 3.69 Å", "Pd": "8 Y (2 at 2.84, 4 at 2.99 and 2 at 3.48 Å)", "C": "6 Y at 2.47 to 2.60 Å [CY₆ octahedron, angles 84 to 95°]"}, "shortest_distances_of_other_pairs_Å": {"Pd–Pd": 3.69}, "lowest_mixture_of_other_formulas": [{"formula": "Y2C", "space_group": "R-3m", "share_of_atoms": 0.514, "formation_energy_eV_per_atom": -0.418, "structure_is_from": "the Materials Project"}, {"formula": "YPd", "space_group": "Cmcm", "share_of_atoms": 0.286, "formation_energy_eV_per_atom": -0.921, "structure_is_from": "the Materials Project"}, {"formula": "Y3C4", "space_group": "P4/mnc", "share_of_atoms": 0.2, "formation_energy_eV_per_atom": -0.475, "structure_is_from": "the Materials Project"}], "energy_above_that_mixture_meV_per_atom": 79}, "notes_on_the_results": {"notes": ["Through its 4 C, Y1 shares edges with 4 Y, and corners with 12 Y (Y–C–Y 92 to 175°). Through its 2 C, Y2 shares corners with 10 Y (Y–C–Y 90 to 171°). Through its 3 C, Y3 shares edges with 3 Y, and corners with 9 Y (Y–C–Y 90 to 175°). That count leaves out Pd.", "The formation energy is relative to hcp Y (ferromagnetic in r²SCAN, unlike the real metal; the moments lower that metal by about 40 meV per Y atom), fcc Pd (ferromagnetic in r²SCAN, unlike the real metal; the moments lower that metal by about 10 meV per Pd atom) and graphite.", "The magnetic order is undecided, since a rougher run with opposed spins, which are slight within the atomic spheres, ended near or below parallel spins and wasn't followed up. DFT often gives a metal weak moments that the real one lacks, so this one's may not be real."]}, "run_times": {"relaxation_and_ground_state": ["The learned potential PET-MAD, first guess at the structure, which DFT may not use (14 atoms): 12 s on 4 vCPUs (AMD EPYC).", "r²SCAN single point, 2 runs (14 atoms): 17 s (40 k-points, spin-polarised) and 19 s (225 k-points, light settings) on 4 vCPUs (AMD EPYC).", "r²SCAN single point, 10 runs: from 14 s (14 atoms, 225 k-points, spin-polarised, light settings) to 58 s (28 atoms, 96 k-points, spin-polarised, light settings) on 16 vCPUs, summing to 4.9 min.", "r²SCAN relaxation, 2 runs (14 atoms, 180 k-points, 5 steps): 14 s and 21 s (spin-polarised) on 16 vCPUs (AMD EPYC).", "r²SCAN single point with band energies (14 atoms, 324 k-points, bands at 147 k-points, spin-polarised): 32 s on 16 vCPUs (AMD EPYC).", "Together these used 1.7 vCPU-hours."]}}